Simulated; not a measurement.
{"formula": "K2AgAs3Se6", "space_group": "P2_1/c", "property": "point defect", "of": {"defect": "Ho on Ag's site"}, "method": {"name": "HSE06 supercell at one k-point, with the atoms held where r²SCAN+rVV10 left them after a search in PBEsol, and corrected for its size, with the 4f electrons of Ho held in the core, as many as Ho³⁺ has", "program": "VASP 6.6.1, with our DFT code for the band gap and the permittivities, and pydefect 0.10.1 for the correction", "known_error": "This sort of defect wasn't checked systematically, but donors' levels deeper than 0.1 eV were 0.3 eV from measured ones on average, and anion vacancies' 0.5 eV; any level at which the 4f shell of Ho gains or loses an electron is missing, and so is any charge that needs one."}, "notes": ["Charges from +2 to 0 were calculated, in a supercell of 96 atoms whose images lie 14.7 Å apart. There, at one mean-value k-point, away from Γ, VASP relaxed eleven defect structures with PBEsol, and then, with r²SCAN+rVV10, the best at each charge that the defect held. A relaxation stops, often at its first step in the second functional, once it is predicted to gain under 4 meV more in the first or 8 meV in the second, and that gain is counted. One that runs out of steps may have up to 50 meV left. The size correction (after Kumagai and Oba) uses a static permittivity of 8.9 to 11.8 by axis.", "Only the nearest neighbours are listed, so longer bonds may be left out.", "The remaining notes are on the crystal's structure and ground state.", "r²SCAN+rVV10 puts Cu's and Ag's filled d levels too high, so such a compound's gap is typically 0.6 to 1.1 eV too narrow, and can close."], "caution": "Some of these results are doubtful; see the notes after them.", "structure": {"cell": {"a": 12.598, "b": 7.504, "c": 17.93, "beta": 127.96}, "sites": [["K", "4e", 0.0846, 0.1175, 0.2399], ["K", "4e", 0.2813, 0.6331, 0.6133], ["Ag", "4e", 0.0266, 0.0097, 0.4269], ["As", "4e", 0.2816, 0.0919, 0.6575], ["As", "4e", 0.3341, 0.558, 0.3699], ["As", "4e", 0.3863, 0.169, 0.5066], ["Se", "4e", 0.0889, 0.2234, 0.056], ["Se", "4e", 0.1527, 0.6924, 0.229], ["Se", "4e", 0.2158, 0.0943, 0.9196], ["Se", "4e", 0.2522, 0.5844, 0.959], ["Se", "4e", 0.3839, 0.2098, 0.8142], ["Se", "4e", 0.4582, 0.2426, 0.6644]], "relaxed_in": "r²SCAN+rVV10", "starting_structure": "a measured one from the Crystallography Open Database"}, "values": {"host_band_gap_eV": 2.14, "stable_charges": [2, 0], "further_charges_may_be_stable": true, "transition_levels": [{"charges": "+2/0", "above_valence_band_eV": 0.74, "below_conduction_band_eV": 1.4}]}, "ground_state": {"method": "r²SCAN+rVV10", "program": "our DFT code", "energy_above_hull_meV_per_atom": 0, "magnetic_order": "none"}, "notes_on_the_results": {"notes": ["VASP then ran HSE06 on three of the defect's structures and on the perfect cell, with the atoms held. Those are the states that were stable in r²SCAN or might become so, and the hybrid hasn't tested any other charge. The valence-band top is the perfect cell's highest level, moved by r²SCAN's step from its k-point to the true top, and the gap of 2.1 eV is HSE06's by our DFT code.", "As the Fermi level rises through the gap, the defect's charge goes from +2 to 0. (+2/0) lies 0.74 eV above the valence-band top and 1.40 eV below the conduction-band bottom. It takes more than one electron at once (negative U), and there the charge +1 lies 0.11 eV higher. No negative state was found to be stable in the gap.", "Counting from the valence-band top, the study from r²SCAN+rVV10's energies, in the same gap, has (+2/0) at 0.72 eV.", "At a charge of +2, it has 5 Se at 2.70 to 3.08 Å, where Ag had 4 Se at 2.63 to 2.78 Å and 1 Ag at 3.08 Å (of which 1 Ag is now 3.36 Å away), and lies 0.6 Å off the site. At a charge of 0, it has 5 Se at 2.74 to 2.97 Å and 1 As at 3.01 Å, where Ag had 4 Se at 2.63 to 2.78 Å and 1 Ag at 3.08 Å (of which 1 Ag is now 3.38 Å away), and lies 0.5 Å off the site, and 2 Se atoms have moved 0.7 Å off their sites.", "The 4f electrons of Ho are held in the core, so any band edge, level or trapping that they would bring is left out. No run was made at a negative charge, since the search stops where PBEsol shows no level of the defect's own for more electrons, so such a state isn't ruled out."]}, "run_times": {"this_property": ["Our DFT code, r²SCAN single point, 2 runs (48 atoms): 25 s (12 k-points) and 40 s (32 k-points) on 16 vCPUs (Intel Xeon).", "Our DFT code, r²SCAN single point with band energies, 4 runs (48 atoms): from 31 s (18 k-points, bands at 4 k-points) to 2.2 min (12 k-points, bands at 55 k-points) on 16 vCPUs, summing to 5.6 min.", "Our DFT code, HSE06 single point with band energies (48 atoms, 4 k-points, bands at 3 k-points): 1.8 h on 32 vCPUs (Intel Xeon).", "Our DFT code, r²SCAN DFPT Γ-point phonons, permittivity and Born charges with their ground state (48 atoms, 12 k-points, further k-points of its own for the field's response): 22 min on 16 vCPUs (Intel Xeon).", "pydefect, finite-size charge corrections, 10 runs: 1 to 3 s each on 4 vCPUs (AMD EPYC), summing to 24 s.", "Its runs, timed or not, include those on the perfect crystal, and the semilocal search for the defect's structures."]}}